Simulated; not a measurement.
{"formula": "Rh2PdSn4", "space_group": "R-3m", "property": "plasma frequency and Fermi velocity", "method": {"name": "r²SCAN", "program": "The DFT code and BoltzTraP2 26.3.1", "known_error": "In our tests on 28 metals, its plasma frequencies missed the measured ones by 13% in the median and were mostly too high, most of all in the magnets Fe and FeSn, at 1.7 and 2.6 times the measured."}, "notes": ["BoltzTraP2 interpolated the bands from 169 irreducible k-points. The sums over the Fermi surface are at 300 K, without spin–orbit coupling. The plasma frequency is Drude's, unscreened. All electrons are taken to have one mean free path λ, which isn't calculated. Correlations that make electrons heavier are left out."], "structure": {"cell": {"a": 4.164, "c": 28.471}, "sites": [["Rh", "6c", 0, 0, 0.0976], ["Pd", "3a", 0, 0, 0], ["Sn", "6c", 0, 0, 0.1982], ["Sn", "6c", 0, 0, 0.3824]], "relaxed_in": "r²SCAN", "starting_structure": "a calculated one from the Alexandria database"}, "values": {"plasma_frequency_eV": 5.66, "rms_fermi_velocity_1e5_m_per_s": 8.12, "resistivity_times_mean_free_path_1e-16_ohm_m2": 12.9, "lowest_plasma_frequency_eV": 3.58, "highest_plasma_frequency_eV": 6.45, "resistivity_times_mean_free_path_along_best_axis_1e-16_ohm_m2": 10.0, "resistivity_times_mean_free_path_along_worst_axis_1e-16_ohm_m2": 29.8}, "ground_state": {"method": "r²SCAN", "program": "dft", "energy_above_hull_meV_per_atom": 44, "magnetic_order": "none"}, "notes_on_the_results": {"notes": ["The plasma frequency is 6.45 eV in the ab plane and 3.58 along c, with a root mean square of 5.66. On their own k-mesh, these sums have 0.38 states per eV and atom at the Fermi level.", "The resistivity times λ is 10.0 × 10⁻¹⁶ Ω m² in the ab plane and 29.8 along c, with a harmonic mean of 12.9."]}, "run_times": {"this_property": ["r²SCAN single point with band energies, 2 runs (7 atoms, 392 k-points): 18 s (bands at 66 k-points) and 22 s (bands at 169 k-points) on 4 vCPUs (AMD EPYC).", "r²SCAN single point with band energies (7 atoms, 392 k-points, bands at 320 k-points): 15 s on 16 vCPUs (AMD EPYC).", "BoltzTraP2, band interpolation and Boltzmann transport, 2 runs (7 atoms, 6 bands): 8 s (169 irreducible k-points) and 10 s (66 irreducible k-points) on 4 vCPUs (AMD EPYC).", "Together these used 7.9 vCPU-minutes."]}}